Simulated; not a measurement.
{"property": "binding energies and charge levels of a defect pair", "host": "β-Ga₂O₃", "formula": "Ga2O3", "space_group": "C2/m", "defect": "Be on a site of Ga next to an interstitial Li", "symbol": "Be_Ga–Li_i", "method": "The defects' values and the gaps are calculated by DFT, and not measured. The main ones are the hybrid HSE06's, with PBE0's and r²SCAN's beside them where those were obtained. The program is the DFT code, a plane-wave PAW code, at 420 eV, with one mean-value k-point in each supercell. In every functional the cell is held at r²SCAN's lattice, and the host's sites and the distances between them are r²SCAN's. At each charge r²SCAN relaxed many starts in the small cell (sites, bonds made or broken, spins and random moves), and the best of those in the main cell. HSE06 then relaxed the best few at the charges that might be stable, with further starts where a carrier might settle on one atom. PBE0, whose gap is wider, relaxed HSE06's lowest states again. Charged cells have Kumagai and Oba's correction (Phys. Rev. B 89, 195205), by our own code, with the static permittivity. Band edges are the perfect crystal's in the same functional, a hybrid's from a coarse mesh plus r²SCAN's change to a fine one, and they aren't shifted to the measured gap. As a check of the size, r²SCAN's lowest structures were relaxed again in the large cell. There is no spin–orbit coupling, dispersion term or vibrational energy. Each run's spin is collinear and fixed. Open shells with no net spin were tried only on dangling bonds in a covalent crystal, or where some moments had turned over by themselves. Holes on separate anions were mostly tried only with parallel spins, so their net spin is undecided.", "known_error": "Against 60 measured levels of pairs, most of them in Si and none a deep one in an oxide, this method's HSE06 missed by 0.09 eV on average and by at most 0.42, so close levels or spins may be in the wrong order, and 14 of the 60 came out metastable or at or beyond a band's edge. Against 18 measured binding energies HSE06 missed by 0.21 eV on average and by at most 0.74, nearly always binding too strongly. Other functionals' values weren't checked against measurements. Levels in wide-gap oxides and nitrides are probably less sure, since they move with the share of exact exchange. The large cell moved about 95% of r²SCAN's levels and bindings by 0.09 eV or less, though it tends to move a layered host's further. Searching 61 defects again, with three times the random moves, found a lower state in HSE06 for 5 of them, by 0.2 to 0.5 eV, and at 7 of 183 stable charges.", "definitions": "The two parts are nearest neighbours of their kinds of site, and an interstitial lies beside its partner or on an atom beside it. A binding energy is the separate parts' energy less the pair's, so it's positive where they attract. At a fixed charge the parts share it in the cheapest way that their counted states allow, which may leave a hole (h⁺) or an electron (e⁻) to the crystal. At a given Fermi level each has its own stable charge, and electrons come and go at that level. A neutral defect is the lowest of its neutral state and its charged ones with their carriers given to the crystal, at the band's edge or self-trapped. Each charge has the lowest sites, shape and spin that were found for it, so a level may join states on unlike sites. Levels are thermodynamic. Stable charges, structures and unlabelled values are HSE06's. A level at or just beyond an edge is of a localised state, and may lie inside the real gap, above all where HSE06's is too narrow. Another functional's values are for the same charges, from its own valence band, and may lie outside its own gap. They're left out where no such state was obtained in it, or its lowest isn't counted. A state isn't counted if a carrier has over 30% of its weight spread on the far half of the atoms, so shallow, hydrogen-like levels are missing, and such a donor or acceptor shows as charged across the gap. Nor is one in which the host breaks down at an extreme charge, by joining its anions with more holes than the parts bring or by further atoms leaving their sites, though most that have a milder charge's shape do count, as do most pairs with v_O at +2. Such states weren't searched in full. A state's energy is its cell's less the perfect cell's, with its electrons exchanged at the valence band's top and no reservoir for its atoms. Its nearest atoms are in Å from its middle. An atom's moment is the spin in its share of the cell, which can be a neighbour's dangling bond's. A small v is a vacancy.", "notes_with_values_in_HSE06_unless_they_name_another_method": ["Some of these results are doubtful; see the notes after them."], "band_gap_eV": {"HSE06": 4.18, "PBE0": 4.9, "r2SCAN": 3.03}, "binding_energies": {"at_fixed_charge": [{"reaction": "Be_Ga(0) + Li_i(+1) → Be_Ga–Li_i(+1)", "binding_eV": {"HSE06": 0.48, "PBE0": 0.48, "r2SCAN": 0.46, "r2SCAN_in_the_large_cell": 0.45}}, {"reaction": "Be_Ga(-1) + Li_i(+1) → Be_Ga–Li_i(0)", "binding_eV": {"HSE06": 1.16, "PBE0": 1.15, "r2SCAN": 1.1, "r2SCAN_in_the_large_cell": 1.1}}], "by_fermi_level_in_HSE06": [{"fermi_level": "the host's own trapped hole's", "reaction": "Be_Ga(+1) + Li_i(+1) + e⁻ → Be_Ga–Li_i(+1)", "doubt": "Undecided, since in HSE06 it would move by -0.8 eV with the rearranged states that aren't counted.", "binding_eV": {"HSE06": 0.16}}, {"fermi_level": "mid-gap", "reaction": "Be_Ga(-1) + Li_i(+1) → Be_Ga–Li_i(0)", "binding_eV": {"HSE06": 1.16}}, {"fermi_level": "the conduction band's bottom", "reaction": "Be_Ga(-1) + Li_i(+1) → Be_Ga–Li_i(0)", "binding_eV": {"HSE06": 1.16}}], "between_neutral_defects_in_HSE06": {"binding_eV": {"HSE06": 4.14}, "with_their_carriers_in_the_crystal": ["Li_i(+1)"]}}, "stable_charges_in_HSE06": [1, 0], "charge_transition_levels": [{"transition": "(+1/0)", "above_valence_band_eV": {"HSE06": 0.52, "PBE0": 0.91, "r2SCAN": -0.24, "r2SCAN_in_the_large_cell": -0.25}, "below_conduction_band_in_HSE06_eV": 3.67}], "parts_alone": {"Be_Ga": {"stable_charges_in_HSE06": [1, 0, -1], "charge_transition_levels": [{"transition": "(+1/0)", "above_valence_band_eV": {"HSE06": 0.55, "PBE0": 0.94, "r2SCAN": -0.1, "r2SCAN_in_the_large_cell": -0.08}, "below_conduction_band_in_HSE06_eV": 3.63}, {"transition": "(0/-1)", "above_valence_band_eV": {"HSE06": 1.2, "PBE0": 1.59, "r2SCAN": 0.4, "r2SCAN_in_the_large_cell": 0.39}, "below_conduction_band_in_HSE06_eV": 2.99}]}, "Li_i": {"stable_charges_in_HSE06": [1], "charge_transition_levels": []}}, "states": [{"method": "HSE06", "charge": 1, "stable_for_fermi_levels_eV": [0.0, 0.52], "net_spin_μB": 1, "structure": "One Li lies between the sites, with 4 O at 1.78 to 1.97 Å, 1 Be at 2.34 Å and 1 Ga at 2.36 Å. One Be lies 0.85 Å from a 4-fold site of Ga, with 3 O at 1.55 to 1.58 Å and 1 Li at 2.34 Å. Those two atoms are 2.34 Å apart. Its largest moments, in μB, are 0.85 on O.", "energy_eV": {"HSE06": 3482.593}, "of_which_Kumagai_Oba_correction_eV": 0.082, "nearest_atoms": ["Li 1.17 0.00 0.07", "Be -1.17 0.00 -0.07", "O -1.43 1.37 -0.74", "O -1.44 -1.37 -0.75", "O -0.22 0.00 1.19", "O 2.48 1.41 0.04", "O 2.48 -1.41 0.03", "O 0.90 0.00 -1.88", "Ga 3.15 0.00 -1.21", "O -3.63 0.00 0.06"], "next_state_found": {"method": "HSE06", "higher_by_eV": {"HSE06": 0.16}, "net_spin_μB": 1, "structure": "One Li lies between the sites, with 4 O at 1.81 to 2.04 Å, 1 Ga at 2.33 Å and 1 Be at 2.43 Å. One Be lies between the sites, with 4 O at 1.55 to 1.80 Å and 1 Li at 2.43 Å. A 4-fold site of Ga is empty, 1.50 Å from the Li and 1.11 Å from the Be. Those two atoms are 2.43 Å apart. Its largest moments, in μB, are 0.73 on O."}}, {"method": "HSE06", "charge": 0, "stable_for_fermi_levels_eV": [0.52, 4.18], "net_spin_μB": 0, "structure": "One Li lies between the sites, with 4 O at 1.79 to 1.94 Å, 1 Be at 2.27 Å and 1 Ga at 2.27 Å. One Be lies 0.75 Å from a 4-fold site of Ga, with 3 O at 1.55 to 1.58 Å and 1 Li at 2.27 Å. Those two atoms are 2.27 Å apart.", "energy_eV": {"HSE06": 3483.11}, "of_which_Kumagai_Oba_correction_eV": 0, "nearest_atoms": ["Li 1.13 0.00 0.10", "Be -1.13 0.00 -0.10", "O -1.51 -1.39 -0.69", "O -1.51 1.39 -0.68", "O -0.26 0.00 1.22", "O 1.01 0.00 -1.80", "O 2.43 -1.45 0.09", "O 2.43 1.45 0.09", "Ga 2.93 0.00 -1.28", "O -3.75 0.00 0.10"], "next_state_found": {"method": "HSE06", "higher_by_eV": {"HSE06": 0.14}, "net_spin_μB": 0, "structure": "One Be lies 0.79 Å from a 4-fold site of Ga, with 3 O at 1.50 to 1.59 Å and 1 Li at 2.08 Å. One Li lies between the sites, with 5 O at 1.80 to 2.09 Å, 1 Be at 2.08 Å and 1 Ga at 2.31 Å. Those two atoms are 2.08 Å apart."}}], "search": {"charges_tried": [-2, -1, 0, 1, 2], "r2SCAN_relaxations_in_the_small_cell": 303, "r2SCAN_relaxations_in_the_main_cell": 22, "HSE06_relaxations": 13}, "host_crystal": {"lattice": "relaxed in r²SCAN", "primitive_cell_Å": ["0.0000 3.0389 0.0000", "-1.3883 0.0000 5.6397", "6.1273 -1.5195 0.0024"], "atoms_Å": ["Ga 0.7000 0.0000 1.6630", "Ga 4.0390 1.5195 3.9792", "Ga 3.9246 0.0000 1.0480", "Ga 0.8144 1.5195 4.5941", "O 1.1667 0.0000 3.4363", "O 3.5723 1.5195 2.2059", "O 2.0360 0.0000 0.3591", "O 2.7030 1.5195 5.2830", "O 5.0319 0.0000 4.2674", "O -0.2929 1.5195 1.3748"], "static_permittivity_in_r2SCAN_xx_yy_zz": [10.2, 10.4, 12.2], "supercells": {"small": {"atoms": 80, "nearest_image_Å": 9.5}, "main": {"atoms": 170, "nearest_image_Å": 12.6, "matrix": [[-2, -2, -1], [-4, 1, 0], [1, -1, -2]], "k_point": [0.23, -0.188, -0.083]}, "large": {"atoms": 340, "nearest_image_Å": 16.3}}}, "notes_on_the_results": {"notes_with_values_in_HSE06_unless_they_name_another_method": ["Be_Ga(+2) has a state in which atoms of the host have joined or left their sites to take the further holes, which isn't counted. It would lie under the less positive charges for a Fermi level below 0.79 eV.", "In HSE06 the host traps a hole by itself, 0.24 eV from the band's edge, so a further one that a defect holds no more than 0.05 eV deeper isn't counted."]}, "run_times": ["search of many r²SCAN relaxations, four at a time, in the small cell, 8 runs (80 to 81 atoms): 751 to 1,716 s each on 16 vCPUs (AMD EPYC).", "r²SCAN relaxation, in the main cell, 23 runs: 52 to 433 s each on 8 vCPUs (AMD EPYC, Intel Xeon).", "HSE06 band edges, in the primitive cell (10 atoms): 16 s on 32 vCPUs (AMD EPYC).", "r²SCAN band edges, in the primitive cell, 2 runs (10 atoms): 4 to 44 s each on 32 vCPUs (AMD EPYC).", "HSE06 relaxation, in the main cell, 14 runs: 6 to 25 s each on one H100.", "r²SCAN relaxation, in the large cell: 58 s on 32 vCPUs (AMD EPYC).", "r²SCAN relaxation, in the large cell, 2 runs: 6 to 12 s each on one H100.", "PBE0 relaxation, in the main cell, 4 runs: 6 to 11 s each on one H100.", "PBE0 band edges, in the primitive cell (10 atoms): 13 s on 32 vCPUs (AMD EPYC)."]}